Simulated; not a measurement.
{"formula": "InGa7O12", "space_group": "P-1", "property": "point defect", "of": {"defect": "Mg on In's site"}, "method": {"name": "DD-RSH-CAM supercell at one k-point, with the atoms held where r²SCAN left them after a search in PBEsol, and corrected for its size", "program": "VASP 6.6.1, with our DFT code for the band gap and the permittivities, and pydefect 0.10.1 for the correction", "known_error": "Four deep acceptors' levels were 0.4 to 1.2 eV deeper than measured."}, "notes": ["Charges from +1 to −1 were calculated, in a supercell of 120 atoms whose images lie 9.9 Å apart. There, at one mean-value k-point, away from Γ, VASP relaxed six defect structures with PBEsol, and then, with r²SCAN, the best at each charge that the defect held. A relaxation stops, often at its first step in the second functional, once it is predicted to gain under 4 meV more in the first or 8 meV in the second, and that gain is counted. One that runs out of steps may have up to 50 meV left. The size correction (after Kumagai and Oba) uses a static permittivity of 9.9 to 12.3 by axis.", "Only the nearest neighbours are listed, so longer bonds may be left out.", "In our tests on nine oxides of Zn, Cd or main-group metals, DD-RSH-CAM's gap was always wider than the measured one, by 0.7 eV on average. So this gap may be too wide, and levels may lie nearer one edge or both than is given.", "The remaining notes are on the crystal's structure and ground state.", "The gap in r²SCAN is typically 20 to 30% too narrow, by our tests."], "caution": "Some of these results are doubtful; see the notes after them.", "structure": {"cell": {"a": 7.648, "b": 7.747, "c": 8.508, "alpha": 72.23, "beta": 75.52, "gamma": 67.08}, "sites": [["In", "2i", 0.0227, 0.2895, 0.2882], ["Ga", "2i", 0.0923, 0.0959, 0.7071], ["Ga", "2i", 0.1645, 0.6662, 0.0469], ["Ga", "2i", 0.2274, 0.4593, 0.4589], ["Ga", "2i", 0.2801, 0.0402, 0.0355], ["Ga", "2i", 0.3498, 0.8414, 0.4509], ["Ga", "2i", 0.4175, 0.4071, 0.7948], ["Ga", "2i", 0.4774, 0.2107, 0.2099], ["O", "2i", 0.0352, 0.3173, 0.536], ["O", "2i", 0.0561, 0.2724, 0.0384], ["O", "2i", 0.1259, 0.8711, 0.1334], ["O", "2i", 0.1369, 0.8988, 0.6093], ["O", "2i", 0.2163, 0.4606, 0.6877], ["O", "2i", 0.2259, 0.4456, 0.2201], ["O", "2i", 0.3023, 0.0197, 0.8104], ["O", "2i", 0.3021, 0.0537, 0.2687], ["O", "2i", 0.3708, 0.6182, 0.8786], ["O", "2i", 0.3724, 0.6361, 0.3702], ["O", "2i", 0.4452, 0.2248, 0.4411], ["O", "2i", 0.4649, 0.1912, 0.973]], "relaxed_in": "r²SCAN", "starting_structure": "an ordered model of a disordered alloy, made by putting other elements into a structure from the Materials Project or the Crystallography Open Database and relaxing it with the learned potential PET-OMat"}, "values": {"host_band_gap_eV": 5.41, "stable_charges": [0, -1], "further_charges_may_be_stable": true, "transition_levels": [{"charges": "0/-1", "above_valence_band_eV": 2.23, "below_conduction_band_eV": 3.19}]}, "ground_state": {"method": "r²SCAN", "program": "our DFT code", "energy_above_hull_meV_per_atom": 7, "magnetic_order": "none"}, "notes_on_the_results": {"notes": ["VASP then ran DD-RSH-CAM on three of the defect's structures and on the perfect cell, with the atoms held. Those are the states that were stable in r²SCAN or might become so, and the hybrid hasn't tested any other charge. The valence-band top is the perfect cell's highest level, moved by r²SCAN's step from its k-point to the true top, and the gap of 5.4 eV is DD-RSH-CAM's by our DFT code. DD-RSH-CAM's share of exact exchange falls from 100% at short range to 26% at long range, which is the inverse of the crystal's electronic permittivity, and is half way between at 0.3 Å.", "As the Fermi level rises through the gap, the defect's charge goes from 0 to −1. (0/−1) lies 2.23 eV above the valence-band top and 3.19 eV below the conduction-band bottom. No positive state was found to be stable in the gap (but no starting structure put a second hole into the first one's distortion).", "Counting from the valence-band top, the study from r²SCAN's energies, in HSE06's gap of 3.9 eV, has (0/−1) at 1.36 eV. That puts (0/−1) 2.57 eV below HSE06's conduction-band bottom. That study's energy at a charge of 0 isn't plain r²SCAN's, whose self-interaction tends to spread a carrier. The trapped hole's energy is taken from its orbital, as calculated in the same structure without that carrier.", "At a charge of −1, it has 6 O at 2.03 to 2.16 Å, where In had 6 O at 2.10 to 2.21 Å. At a charge of 0, with one unpaired electron and 86% of the atoms' spin on one O, it has 6 O at 2.02 to 2.15 Å, where In had 6 O at 2.10 to 2.21 Å.", "At a charge of 0, DD-RSH-CAM leaves a force of 0.8 eV/Å, net of any in the perfect cell, on an atom, so that state might gain up to some tenths of an eV by relaxing. With self-interaction taken out, the study in r²SCAN traps a hole 1.36 eV from the valence-band top, at a charge of 0. Methods can differ by half an eV or more on such a carrier, even on one structure."]}, "run_times": {"this_property": ["Our DFT code, r²SCAN DFPT permittivity and Born charges with their ground state (40 atoms, 48 k-points, further k-points of its own for the field's response): 3.6 min on 16 vCPUs (AMD EPYC).", "Our DFT code, RPA@r²SCAN dielectric matrix at one q-point with its ground state (40 atoms, 1 k-point, 1,824 empty bands, 150 eV screening cutoff): 60 s on 16 vCPUs (AMD EPYC).", "Our DFT code, DD-RSH-CAM single point (40 atoms, 3×3×3 k-mesh): 4.1 min on 32 vCPUs (AMD EPYC).", "Our DFT code, r²SCAN single point (40 atoms, 3×3×3 k-mesh): 18 s on 4 vCPUs (Intel Xeon 6975P-C).", "Our DFT code, HSE06 single point (40 atoms, 3×3×3 k-mesh): 2.3 min on 32 vCPUs (AMD EPYC).", "Our DFT code, r²SCAN single point with band energies (40 atoms, 48 k-points, bands at 4 k-points): 41 s on 4 vCPUs (Intel Xeon 6975P-C).", "Our DFT code, r²SCAN DFPT Γ-point phonons, permittivity and Born charges with their ground state (40 atoms, 48 k-points, further k-points of its own for the field's response): 7.9 min on 16 vCPUs (AMD EPYC).", "pydefect, finite-size charge corrections, 16 runs: 2 to 5 s each on 4 vCPUs, summing to 43 s.", "Its runs, timed or not, include those on the perfect crystal, and the semilocal search for the defect's structures."]}}